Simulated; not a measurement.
{"formula": "Pd6BAs2", "space_group": "P2_1/c", "property": "plasma frequency and Fermi velocity", "method": {"name": "r²SCAN", "program": "The DFT code and BoltzTraP2 26.3.1", "known_error": "In our tests on 28 metals, its plasma frequencies missed the measured ones by 13% in the median and were mostly too high, most of all in the magnets Fe and FeSn, at 1.7 and 2.6 times the measured."}, "notes": ["BoltzTraP2 interpolated the bands from 1573 irreducible k-points. The sums over the Fermi surface are at 300 K, without spin–orbit coupling. The plasma frequency is Drude's, unscreened. All electrons are taken to have one mean free path λ, which isn't calculated. Correlations that make electrons heavier are left out."], "values": {"plasma_frequency_eV": 3.12, "rms_fermi_velocity_1e5_m_per_s": 3.81, "resistivity_times_mean_free_path_1e-16_ohm_m2": 20.7, "lowest_plasma_frequency_eV": 2.84, "highest_plasma_frequency_eV": 3.39, "resistivity_times_mean_free_path_along_best_axis_1e-16_ohm_m2": 17.8, "resistivity_times_mean_free_path_along_worst_axis_1e-16_ohm_m2": 23.5}, "structure": {"cell": {"a": 5.495, "b": 6.713, "c": 8.973, "beta": 125.6}, "sites": [["Pd", "4e", 0.1883, 0.0234, 0.2788], ["Pd", "4e", 0.2347, 0.7248, 0.0597], ["Pd", "4e", 0.3619, 0.1669, 0.0451], ["B", "2a", 0, 0, 0], ["As", "4e", 0.2568, 0.0931, 0.7289]], "relaxed_in": "r²SCAN", "starting_structure": "a calculated one from the Alexandria database"}, "ground_state": {"method": "r²SCAN", "program": "dft", "energy_above_hull_meV_per_atom": 87, "magnetic_order": "none"}, "notes_on_the_results": {"notes": ["The plasma frequency is 3.39 eV at 9° from a, 3.12 along b and 2.84 at 9° from the normal to the ab plane, with a root mean square of 3.12. On their own k-mesh, these sums have 0.38 states per eV and atom at the Fermi level.", "The resistivity times λ is 17.8 × 10⁻¹⁶ Ω m² at 7° from a, 21.7 along b and 23.5 at 7° from the normal to the ab plane, with a harmonic mean of 20.7."]}, "run_times": {"this_property": ["r²SCAN single point with band energies, 9 runs (18 atoms, 160 k-points): from 40 s (bands at 524 k-points) to 74 s (bands at 320 k-points) on 16 vCPUs (Intel Xeon), summing to 8.3 min.", "BoltzTraP2, band interpolation and Boltzmann transport, 4 runs (18 atoms): from 3 s (6 bands, 90 irreducible k-points) to 14 s (7 bands, 1,573 irreducible k-points) on 4 vCPUs (AMD EPYC), summing to 27 s.", "Together these used 2.2 vCPU-hours."]}}